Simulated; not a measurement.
{"formula": "C16H36Cu2F12N6O4P2", "space_group": "P-1", "property": "Bader charges", "method": {"name": "r²SCAN+rVV10, with Bader's analysis of the density", "program": "our DFT code", "known_error": "In our tests on over 100 crystals, our DFT code's and VASP's mean charges of an element differed by 0.01 e in the median, and by about 0.3 e at most, in perchlorates, where our DFT code's match a calculation with all the electrons."}, "notes": ["Sites are numbered by element in the order of the structure's list, and are given only where an element's atoms differ by 0.05 e or more.", "A Bader charge is not an oxidation state: in a salt it's usually smaller, and in an alloy it also counts how the atoms share the space.", "Our own script averages the atoms' charges, and gives any maximum of the density on a bond between two like atoms of a non-metal or metalloid to those atoms.", "The remaining notes are on the crystal's structure and ground state.", "r²SCAN binds monovalent Cu in oxides too weakly against divalent Cu and the metal, by about 0.1 eV for each Cu atom in our test against measurement. So it makes Cu₂O unstable against CuO and Cu, though the real one is stable.", "Without a U, the gap in r²SCAN+rVV10 of a compound with moments on an open d shell can be several times too narrow.", "r²SCAN+rVV10 can choose the wrong magnetic order, or give one to a crystal that really has none."], "caution": "The crystal's structure or ground state is in some doubt; see the notes after the results.", "structure": {"cell": {"a": 8.963, "b": 9.118, "c": 9.236, "alpha": 85.76, "beta": 63.74, "gamma": 86.43}, "sites": [["N", "2i", 0.1169, 0.1748, 0.1451], ["N", "2i", 0.1772, 0.6668, 0.7366], ["N", "2i", 0.23, 0.2998, 0.8372], ["H", "2i", 0.0092, 0.0238, 0.3498], ["H", "2i", 0.0804, 0.7189, 0.5692], ["H", "2i", 0.0884, 0.9587, 0.7798], ["H", "2i", 0.1423, 0.4716, 0.6499], ["H", "2i", 0.1578, 0.0215, 0.9731], ["H", "2i", 0.1797, 0.5072, 0.3165], ["H", "2i", 0.1837, 0.2194, 0.195], ["H", "2i", 0.1844, 0.2485, 0.7712], ["H", "2i", 0.2579, 0.8197, 0.5322], ["H", "2i", 0.2682, 0.7088, 0.7575], ["H", "2i", 0.2903, 0.6734, 0.2665], ["H", "2i", 0.307, 0.0073, 0.0492], ["H", "2i", 0.3341, 0.5522, 0.5329], ["H", "2i", 0.3569, 0.5257, 0.132], ["H", "2i", 0.363, 0.486, 0.8156], ["H", "2i", 0.4105, 0.2544, 0.9207], ["H", "2i", 0.4253, 0.1358, 0.771], ["H", "2i", 0.4435, 0.3796, 0.644], ["Cu", "2i", 0.0248, 0.3355, 0.0461], ["C", "2i", 0.0276, 0.8976, 0.7247], ["C", "2i", 0.1423, 0.6513, 0.1406], ["C", "2i", 0.1422, 0.7759, 0.6266], ["C", "2i", 0.2319, 0.0853, 0.0113], ["C", "2i", 0.2435, 0.5266, 0.6572], ["C", "2i", 0.2497, 0.5867, 0.2185], ["C", "2i", 0.3287, 0.4247, 0.7384], ["C", "2i", 0.3388, 0.1923, 0.8778], ["P", "2i", 0.3869, 0.1806, 0.3557], ["O", "2i", 0.093, 0.7811, 0.1536], ["O", "2i", 0.1048, 0.5605, 0.0602], ["F", "2i", 0.1977, 0.2486, 0.4217], ["F", "2i", 0.3273, 0.0288, 0.3228], ["F", "2i", 0.3503, 0.121, 0.5359], ["F", "2i", 0.4234, 0.8835, 0.713], ["F", "2i", 0.4236, 0.2436, 0.1739], ["F", "2i", 0.4468, 0.3348, 0.3862]], "relaxed_in": "r²SCAN+rVV10", "starting_structure": "a measured one from the Crystallography Open Database"}, "values": {"mean_charges_e": {"N": -1.09, "H": 0.11, "Cu": 1.09, "C": 0.45, "P": 4.0, "O": -1.26, "F": -0.83}, "charges_of_unlike_sites_e": {"H1": 0.07, "H2": 0.04, "H3": 0.05, "H4": 0.04, "H5": 0.04, "H6": 0.05, "H7": 0.43, "H8": 0.43, "H9": 0.06, "H10": 0.43, "H11": 0.04, "H12": 0.07, "H13": 0.04, "H14": 0.05, "H15": 0.06, "H16": 0.04, "H17": 0.08, "H18": 0.03, "C1": 0.34, "C2": 1.68, "C3": 0.3, "C4": 0.34, "C5": 0.34, "C6": -0.04, "C7": 0.34, "C8": 0.3}, "mean_basin_volumes_Å3": {"N": 9.9, "H": 6.0, "Cu": 10.7, "C": 7.6, "P": 2.1, "O": 16.3, "F": 14.6}}, "ground_state": {"method": "r²SCAN+rVV10", "program": "our DFT code", "energy_above_hull_meV_per_atom": 154, "magnetic_order": "antiferromagnetic", "kind_of_order_is_decided_in_this_method": false}, "notes_on_the_results": {"notes": ["The remaining notes are on the crystal's structure and ground state.", "Its volume ends 9% smaller than in the measured structure from which it began. The calculation leaves out thermal and zero-point expansion.", "The crystal's relaxation began in space group C2 with 78 atoms in the primitive cell, and didn't keep that symmetry.", "The magnetic order is undecided, since the lowest states are too close to rank with confidence.", "The gap depends on the order: in r²SCAN+rVV10 and on the same k-points, another state, with a net moment of 1.0 μB per formula unit, has a gap that is 0.08 eV narrower."]}, "run_times": {"this_property": ["Our DFT code, r²SCAN+rVV10 single point with Bader charges (156 atoms, 32 k-points, spin-polarised): 9.1 min on 16 vCPUs (AMD EPYC)."]}}